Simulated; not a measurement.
{"formula": "Ca4Ge5Si2", "space_group": "P2/m", "property": "Bader charges", "method": {"name": "r²SCAN, with Bader's analysis of the density", "program": "our DFT code", "known_error": "In our tests on over 100 crystals, our DFT code's and VASP's mean charges of an element differed by 0.01 e in the median, and by about 0.3 e at most, in perchlorates, where our DFT code's match a calculation with all the electrons."}, "notes": ["Sites are numbered by element in the order of the structure's list, and are given only where an element's atoms differ by 0.05 e or more.", "A Bader charge is not an oxidation state: in a salt it's usually smaller, and in an alloy it also counts how the atoms share the space.", "Our own script averages the atoms' charges, and gives any maximum of the density on a bond between two like atoms of a non-metal or metalloid to those atoms.", "Electrons between the atoms, as in an electride, count as an atom's unless the density has a maximum there."], "structure": {"cell": {"a": 6.992, "b": 4.42, "c": 7.94, "beta": 90.58}, "sites": [["Ca", "2m", 0.2418, 0, 0.3749], ["Ca", "2m", 0.2703, 0, 0.8699], ["Ge", "1b", 0, 0.5, 0], ["Ge", "2n", 0.0731, 0.5, 0.651], ["Ge", "2n", 0.3812, 0.5, 0.1212], ["Si", "2n", 0.4171, 0.5, 0.6258]], "relaxed_in": "r²SCAN", "starting_structure": "a calculated one from the Alexandria database"}, "values": {"mean_charges_e": {"Ca": 1.37, "Ge": -0.82, "Si": -0.67}, "charges_of_unlike_sites_e": {"Ge1": -0.59, "Ge2": -0.87, "Ge3": -0.9}, "mean_basin_volumes_Å3": {"Ca": 14.4, "Ge": 27.8, "Si": 24.4}}, "ground_state": {"method": "r²SCAN", "program": "our DFT code", "energy_above_hull_meV_per_atom": 67, "magnetic_order": "none"}, "run_times": {"this_property": ["Our DFT code, r²SCAN single point with Bader charges (11 atoms, 360 k-points): 16 s on 16 vCPUs (AMD EPYC)."]}}